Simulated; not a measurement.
{"formula": "LaMgZnGa2", "space_group": "I-4m2", "property": "plasma frequency and Fermi velocity", "method": {"name": "r²SCAN", "program": "The DFT code and BoltzTraP2 26.3.1", "known_error": "In our tests on 28 metals, its plasma frequencies missed the measured ones by 13% in the median and were mostly too high, most of all in the magnets Fe and FeSn, at 1.7 and 2.6 times the measured."}, "notes": ["BoltzTraP2 interpolated the bands from 180 irreducible k-points. The sums over the Fermi surface are at 300 K, without spin–orbit coupling. The plasma frequency is Drude's, unscreened. All electrons are taken to have one mean free path λ, which isn't calculated. Correlations that make electrons heavier are left out."], "structure": {"cell": {"a": 4.334, "c": 11.191}, "sites": [["La", "2a", 0, 0, 0], ["Mg", "2c", 0, 0.5, 0.25], ["Zn", "2d", 0, 0.5, 0.75], ["Ga", "4e", 0, 0, 0.3889]], "relaxed_in": "r²SCAN", "starting_structure": "a calculated one from the Alexandria database"}, "values": {"plasma_frequency_eV": 4.06, "rms_fermi_velocity_1e5_m_per_s": 6.9, "resistivity_times_mean_free_path_1e-16_ohm_m2": 21.9, "lowest_plasma_frequency_eV": 3.33, "highest_plasma_frequency_eV": 4.38, "resistivity_times_mean_free_path_along_best_axis_1e-16_ohm_m2": 20.5, "resistivity_times_mean_free_path_along_worst_axis_1e-16_ohm_m2": 25.3}, "ground_state": {"method": "r²SCAN", "program": "dft", "energy_above_hull_meV_per_atom": 7, "magnetic_order": "none"}, "notes_on_the_results": {"notes": ["The plasma frequency is 4.38 eV in the ab plane and 3.33 along c, with a root mean square of 4.06. On their own k-mesh, these sums have 0.28 states per eV and atom at the Fermi level.", "The resistivity times λ is 20.5 × 10⁻¹⁶ Ω m² in the ab plane and 25.3 along c, with a harmonic mean of 21.9."]}, "run_times": {"this_property": ["r²SCAN single point with band energies, 3 runs (5 atoms, 512 k-points): from 12 s (bands at 89 k-points) to 24 s (bands at 320 k-points) on 4 vCPUs (AMD EPYC), summing to 51 s.", "BoltzTraP2, band interpolation and Boltzmann transport, 2 runs (5 atoms, 3 bands): 9 s (89 irreducible k-points) and 11 s (180 irreducible k-points) on 4 vCPUs (AMD EPYC).", "Together these used 4.7 vCPU-minutes."]}}